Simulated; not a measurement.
{"formula": "RbCo2PdBr8", "space_group": "P-1", "property": "magnetic ground state among collinear orders", "method": {"name": "r²SCAN+U+rVV10 (U = 2.3 eV on Co)", "program": "dft", "known_error": "On oxides and halides with a U in our tests, it told rightly whether a magnet has a net moment or is an antiferromagnet in 158 of 184, missed measured ordered moments by 0.3 μB on average, and gave an order to 10 of 11 that really have none. Its competing phases and elements may have used any of our builds. Put on one zero, their energies agreed within 0.13 meV per atom in nine of ten, but about one magnetic run in fifty ended in another state."}, "notes": ["The moments are spins alone, and a site's is that within a sphere whose radius is about 0.4 of its atom's shortest bond.", "A label such as Br3 counts that element's sites, in the structure's order."], "caution": "Some of these results are doubtful; see the notes after them.", "structure": {"cell": {"a": 6.423, "b": 6.448, "c": 10.018, "alpha": 72.07, "beta": 74.22, "gamma": 61.82}, "sites": [["Rb", "1a", 0, 0, 0], ["Co", "2i", 0.2465, 0.2301, 0.2712], ["Pd", "1h", 0.5, 0.5, 0.5], ["Br", "2i", 0.1345, 0.786, 0.6655], ["Br", "2i", 0.2215, 0.5721, 0.3418], ["Br", "2i", 0.3285, 0.3202, 0.0226], ["Br", "2i", 0.42, 0.1503, 0.6535]], "relaxed_in": "r²SCAN+U+rVV10 (U = 2.3 eV on Co)", "starting_structure": "a calculated one from the Alexandria database"}, "values": {"magnetic_order": "ferrimagnetic", "kind_of_order_is_decided_in_this_method": true, "net_moment_μB_per_formula_unit": 5.0, "magnetisation_T": 0.17, "site_moments_μB": {"Co": 2.54, "Pd": -0.47, "Br3": 0.06, "Br1": -0.07}, "list_of_orders_from_another_structure_or_filling": [{"order": "spins opposed in all of the Co–Pd pairs at 4.31 Å and all of the Co–Co pairs at 6.35 Å", "energy_meV_per_magnetic_atom": -24}, {"order": "the ground state's order (spins opposed in all of the Co–Pd pairs at 4.31 Å and none of the Co–Co pairs at 6.35 Å)", "energy_meV_per_magnetic_atom": -24}, {"order": "spins opposed in half of the Co–Pd pairs at 4.31 Å and none of the Co–Co pairs at 6.35 Å (0.6 μB on Pd)", "energy_meV_per_magnetic_atom": -12.2}, {"order": "parallel spins (0.6 μB on Pd)", "energy_meV_per_magnetic_atom": 0}]}, "ground_state": {"method": "r²SCAN+U+rVV10", "program": "dft", "energy_above_hull_meV_per_atom": 92}, "notes_on_the_results": {"notes": ["By their coarse meshes of k-points, the list's energies can be several meV off.", "The runs in the list of orders had another structure, spin state or filling of the orbitals than the ground state, so their energies don't measure the coupling of its spins.", "The crystal's relaxation began in space group R-3 with 12 atoms in the primitive cell, and didn't keep that symmetry.", "Spins are opposed in all of the Co–Pd pairs at 4.26 Å and in all at 4.46 Å.", "This is the lowest state found from 15 collinear starts. The list's distances and energies, per Co or Pd atom, are from rougher runs with fewer k-points, on the structure to which parallel spins first relaxed. With the two compared states relaxed and with the full k-points, this state lies 25 meV per Co or Pd atom below parallel spins. The list leaves out further states, from −12.1 up.", "Parallel spins gain 26 meV per Co or Pd atom on leaving the crystal's symmetry, under which the electrons share a degenerate level's orbitals equally. That comes from filling some of those orbitals rather than others, together with the distortion, and mostly from the filling if the atoms hardly move. The comparison of the orders allows for it.", "The electrons with a U may settle in several states, and this is the lowest that a search found in this cell.", "The crystal has moments on Pd, which has no U, and in our tests on such compounds so narrow a gap in r²SCAN+U+rVV10 was typically a seventh of HSE06's."]}}